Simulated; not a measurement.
{"formula": "Rh2MnSi", "space_group": "P4/mmm", "property": "Bader charges", "method": {"name": "r²SCAN, with Bader's analysis of the density", "program": "our DFT code", "known_error": "In our tests on over 100 crystals, our DFT code's and VASP's mean charges of an element differed by 0.01 e in the median, and by about 0.3 e at most, in perchlorates, where our DFT code's match a calculation with all the electrons."}, "notes": ["A Bader charge is not an oxidation state: in a salt it's usually smaller, and in an alloy it also counts how the atoms share the space.", "Our own script averages the atoms' charges, and gives any maximum of the density on a bond between two like atoms of a non-metal or metalloid to those atoms.", "Electrons between the atoms, as in an electride, count as an atom's unless the density has a maximum there.", "The remaining notes are on the crystal's structure and ground state.", "r²SCAN can give a metal moments that are too large, or that the real one lacks, and can choose the wrong order."], "values": {"mean_charges_e": {"Rh": -0.9, "Mn": 0.76, "Si": 1.05}, "mean_basin_volumes_Å3": {"Rh": 16.5, "Mn": 11.4, "Si": 8.9}}, "structure": {"cell": {"a": 2.849, "c": 6.569}, "sites": [["Rh", "2g", 0, 0, 0.2831], ["Mn", "1c", 0.5, 0.5, 0], ["Si", "1d", 0.5, 0.5, 0.5]], "relaxed_in": "r²SCAN", "starting_structure": "a calculated one from the Open Quantum Materials Database"}, "ground_state": {"method": "r²SCAN", "program": "our DFT code", "energy_above_hull_meV_per_atom": 0, "magnetic_order": "antiferromagnetic"}, "run_times": {"this_property": ["Our DFT code, r²SCAN single point with Bader charges (8 atoms, 810 k-points, spin-polarised): 52 s on 4 vCPUs (Intel Xeon)."]}}